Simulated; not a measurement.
{"formula": "Zr3Au4Ge2", "space_group": "P-62m", "property": "electric field gradients and quadrupole couplings", "method": {"name": "r²SCAN", "program": "dft", "known_error": "These runs use's own PAW data, which differ from the ground state's."}, "notes": ["The gradients are for atoms at rest. Vzz is the tensor's principal value of largest size. A coupling is the size of eQVzz/h, for the isotope's tabulated quadrupole moment Q (Stone, IAEA, INDC(NDS)-0833, 2021). A site's number counts its element's sites in the structure's order.", "Spin–orbit coupling is left out, which can move the gradients at and beside Au. In our tests it moved some heavy elements' by next to nothing, and Bi's in Bi₂Se₃ by over half."], "caution": "Some of these results are doubtful; see the notes after them.", "values": {"sites": {"Zr": {"Vzz_1e21_V_per_m2": -2.54, "asymmetry": 0.42, "isotope": "91Zr", "quadrupole_coupling_size_MHz": 10.8, "highest_NQR_line_MHz": 3.14}, "Au1": {"Vzz_1e21_V_per_m2": -8.08, "asymmetry": 0.0, "Vzz_axis": "along c", "isotope": "197Au", "quadrupole_coupling_size_MHz": 107, "highest_NQR_line_MHz": 53.4}, "Au2": {"Vzz_1e21_V_per_m2": -12.6, "asymmetry": 0.38, "Vzz_axis": "along c", "isotope": "197Au", "quadrupole_coupling_size_MHz": 166, "highest_NQR_line_MHz": 85.1}, "Ge": {"Vzz_1e21_V_per_m2": -6.59, "asymmetry": 0.0, "isotope": "73Ge", "quadrupole_coupling_size_MHz": 31.2, "highest_NQR_line_MHz": 5.2}}}, "structure": {"cell": {"a": 6.981, "c": 3.963}, "sites": [["Zr", "3f", 0.4052, 0, 0], ["Au", "1a", 0, 0, 0], ["Au", "3g", 0.7247, 0, 0.5], ["Ge", "2d", "1/3", "2/3", 0.5]], "relaxed_in": "r²SCAN", "starting_structure": "a guess, made by putting other elements into another crystal's structure, and relaxing or resizing it with learned potentials"}, "ground_state": {"method": "r²SCAN", "program": "dft", "energy_above_hull_meV_per_atom": 44, "magnetic_order": "none"}, "notes_on_the_results": {"notes": ["By Löwdin's projections in the DFT code, Au1's d orbitals hold 9.56 electrons, and dxy + dx²−y² − (dxz + dyz)/2 − dz² is −0.06, with z along the axis of Vzz; Au2's d orbitals hold 9.57 electrons, and dxy + dx²−y² − (dxz + dyz)/2 − dz² is −0.04, with z along the axis of Vzz. These counts move charge from anions to cations, so they compare only between sites with like neighbours, and to about 0.03 electron. A positive imbalance makes Vzz more positive, but uneven p orbitals, which aren't counted, often outweigh it.", "The gradient at Au1 and Au2 is less sure than the known error says. Those of linear gold(I) were 11 to 38% too small, and those of square-planar gold(III) up to 1.9 mm/s off, most of all where the measured one is near zero.", "At Zr and Ge, a coarser mesh of k-points may change the gradient by up to a quarter, or by 0.04 × 10²¹ V/m² where it is small."]}, "run_times": {"this_property": ["r²SCAN single point with electric field gradients (9 atoms, 3,024 k-points): 3.6 min on 4 vCPUs (Intel Xeon).", "r²SCAN single point with electric field gradients on a coarser k-mesh as a check (9 atoms, 1,296 k-points): 36 s on 4 vCPUs (Intel Xeon).", "r²SCAN single point (9 atoms, 637 k-points): 31 s on 4 vCPUs (AMD EPYC).", "Together these used 19 vCPU-minutes."]}}